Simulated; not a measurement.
{"formula": "Y6ZnSe5", "space_group": "C2/m", "property": "orbital make-up of the electronic states", "method": {"name": "r²SCAN, with Löwdin's projections of the states", "program": "our DFT code", "known_error": "In our tests on 61 crystals, our DFT code and VASP agreed within 0.05 eV on a centre and 1 point on a share nine times in ten, but another choice of orbitals often changes a share by 10 to 60% of itself, and typically moves a centre by 0.1 eV, or by 0.3 for an early metal's d and 0.7 for a metal's p."}, "notes": ["Our DFT code projects the states on free atoms' orbitals, made orthogonal by Löwdin's method, and our own script averages over energy, so counts and shares are approximate.", "A shell's centre is the mean energy of the middle 80% of its filled states, over all its element's atoms, and its marks are the means around their 10% and 90% points. Its count includes its share of the bonds, so a formally empty shell has one too.", "In our tests against measurement (in arXiv:1505.05245 and arXiv:2007.11150), r²SCAN put the d states of Zn and Cd 1.6 to 3.2 eV too high.", "Energies are from the Fermi level, and states are counted down to −17 eV. A shell may have gaps between its marks, so its centre is a mean and needn't be a level. Weight in a distant band can pull a mark far out, and the centre too.", "Densities of states are of both spins, and are converged to about 5%, except beside narrow peaks and in dips. Those at the Fermi level are averaged over about 0.1 eV, so beside a steep edge they take in its tail.", "The rest of the states lies in shells that aren't named, such as most elements' outer s, or in no orbital, as between the atoms. Most metals' empty p shells aren't projected on, so their neighbours' counts and shares take in part of that weight.", "The d shell of Y is wide enough to take in part of the neighbours' states, so its weight in the filled states and at the Fermi level can be too high.", "These states are calculated without spin–orbit coupling, which would split Se 4p."], "values": {"filled_shells": {"Y 4d": {"electrons_per_atom": 2.2, "centre_eV": null, "lower_mark_eV": null, "upper_mark_eV": -0.5}, "Zn 3d": {"electrons_per_atom": 9.9, "centre_eV": -7.23, "lower_mark_eV": -7.3, "upper_mark_eV": -7.2}, "Se 4p": {"electrons_per_atom": 4.6, "centre_eV": -4.94, "lower_mark_eV": -6.1, "upper_mark_eV": -4.0}}, "states_at_the_fermi_level_per_eV_per_atom": 0.32, "mean_states_per_eV_per_atom_in_ranges_from_the_fermi_level": {"−1.5 to 0 eV": 0.44, "−0.3 to 0 eV": 0.29, "0 to 0.3 eV": 0.39, "0 to 1.5 eV": 0.54}, "shares_at_the_fermi_level_percent": {"Y 4d": 80, "Se 4p": 8, "Zn 3d": 1, "the rest": 12}, "states_at_the_fermi_level_per_eV_per_atom_of_its_element": {"Y 4d": 0.51, "Zn 3d": 0.021, "Se 4p": 0.063}}, "structure": {"cell": {"a": 7.099, "b": 12.286, "c": 7.097, "beta": 109.46}, "sites": [["Y", "4i", 0.2405, 0, 0.7571], ["Y", "8j", 0.2411, 0.1609, 0.2414], ["Zn", "2a", 0, 0, 0], ["Se", "2d", 0, 0.5, 0.5], ["Se", "4g", 0, 0.3343, 0], ["Se", "4h", 0, 0.1717, 0.5]], "relaxed_in": "r²SCAN", "starting_structure": "a calculated one from the Alexandria database"}, "ground_state": {"method": "r²SCAN", "program": "our DFT code", "energy_above_hull_meV_per_atom": 0, "magnetic_order": "none"}, "notes_on_the_results": {"notes": ["Part of Y 4d lies far down, among the s bands, which pull its lower mark down to −9.3 eV, and can pull its centre too, which comes out at −3.11 eV, so neither is given as a value.", "Within 1.5 eV of the Fermi level the density of states, per eV and atom and averaged over about 0.1 eV, is highest (0.93) at −0.85 eV. It stays above half of that from −1.33 to −0.68 eV. Unaveraged, it is under 0.002, as in a gap or a very light band, from about −3.59 to −1.49 eV."]}, "run_times": {"this_property": ["Our DFT code, r²SCAN single point with density of states (12 atoms, 6×6×6 k-mesh, 1,210-point k-mesh for the density of states): 54 s on 16 vCPUs (AMD EPYC)."]}}